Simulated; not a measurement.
{"molecule": "TiCp(NMe2)3", "what": "How (cyclopentadienyl)tris(dimethylamido)titanium ionises, takes up an electron and breaks into ions, in the gas", "formula": "C11H23N3Ti", "ligands": {"Cp": "cyclopentadienyl", "NMe2": "dimethylamido"}, "about": "Each species is calculated as one molecule in vacuum, in its lowest form found. Molecules are chosen to fill series, and some have never been made.", "series": ["The ions of MCp(NMe2)3, in the gas", "The ions of Ti(NMe2)3X, in the gas", "The ions of TiCpX3, in the gas", "The ions of TiCp(NMe2)ₙ, in the gas", "Ions by the loss of Cp from MCp(NMe2)3, in the gas", "Ions by the loss of X from Ti(NMe2)3X, in the gas", "Ions by the loss of Cp from TiCpX3, in the gas", "Ions by the loss of Cp from TiCp(NMe2)ₙ, in the gas", "Ions by the loss of NMe2 from MCp(NMe2)3, in the gas", "Ions by the loss of NMe2 from Ti(NMe2)3X, in the gas", "Ions by the loss of X from TiCpX3, in the gas", "Ions by the loss of NMe2 from TiCp(NMe2)ₙ, in the gas"], "method": {"program": "PySCF 2.15.1, with density fitting. Our own code converges most of its orbitals, by direct minimisation, moves the atoms, and does some of its sums in a faster order.", "structures": "Relaxed in ωB97X-D3(BJ) and def2-TZVP (def2-SVP on C and H past 12 atoms), with core potentials beyond Kr, and with diffuse s and p functions for an anion. Differences of its forces gave the harmonic vibrations. Hirshfeld's charges and spins rest on spherical, spin-restricted Hartree–Fock atoms in their ground configurations, with fractional fillings.", "search": "A neutral's shapes, conformers and spins were searched with the learned potential OrbMol-v2, and then with DFT. Each ion was relaxed in its likely spins, first in def2-SVP, from the neutral's structure, from forms that the potential proposed and, with up to 8 atoms, from stretched and bent ones. NMe2⁺ also started with a hydrogen moved on to the radical's N, O or S. An ion is given in the lowest form that any start reached, even if its bonds changed. Other isomers weren't searched for, and may lie lower.", "energies": "Differences of single points on those structures, with all electrons and scalar relativity (X2C), in x2c-TZVPPall with diffuse s, p and d functions (on H, x2c-TZVPall with a diffuse s). Each electronic state is the lowest found in ωB97X-D3(BJ), and the other methods start from it. Open shells are unrestricted, and so is a singlet where that was found to lower it. The main method is ωB97M-V, whose VV10 term is added after convergence, and B2GP-PLYP is a double hybrid. Each species has the spin that is lowest in ωB97M-V, unless all three other functionals put another lower. PBE0, and r²SCAN more so, tend to spread a hole or an extra electron too widely, which makes such ions too stable. An anion counts only if it holds its electron, in ωB97M-V and at its own structure, since the energy of one that doesn't depends on the basis.", "shared_terms": "Every method's value includes the same spin–orbit shift, from two-component X2C with Boettger's screening, in a split-valence basis, with 30% exact and 70% non-collinear Slater exchange, whose spin part is scaled where a transition metal's spin would otherwise change. In tests that scaling itself lowered a state by up to 0.14 eV (2% of an ionisation energy), and which states had it isn't recorded. The shift can also miss much of a degenerate level's lowering, which matters most in small radicals of heavy metals. Adiabatic values and thresholds are for 0 K, with the same unscaled zero-point energies. Vertical ones have none. An affinity is positive where the anion lies below the neutral.", "neutrals_whose_search_was_refined_in_PBE0-D3(BJ)_in_dft": ["TiCp(NMe2)3", "Ti(NMe2)3", "Cp", "TiCp(NMe2)2", "NMe2"]}, "checks_against_measurements": ["On 24 measured vertical ionisation energies of transition metals' compounds (d⁰ and d¹⁰ halides and oxides, metallocenes and two carbonyls), ωB97M-V is off by a mean of 0.22 eV (2.3%), which passes the limit of 5% that was set beforehand, as do its trends. It had no case like this one, so this counts as unchecked.", "On 23 measured adiabatic ionisation energies of transition metals' compounds (small oxides, carbonyls, Cp compounds and three monofluorides), ωB97M-V is off by a mean of 0.22 eV (2.9%), which passes the limit of 5% that was set beforehand, as do its trends. It had no case like this one, so this counts as unchecked.", "On 36 measured adiabatic electron affinities of transition metals' compounds (mostly oxides and carbonyls, with only two halides), ωB97M-V is off by a mean of 0.20 eV (9.8%), which passes the limit of 12% that was set beforehand, as do its trends. It had no case like this one, so this counts as unchecked.", "On 14 measured vertical detachment energies (two thirds of them of metal halides' closed-shell anions), ωB97M-V is off by a mean of 0.13 eV (2.7%), but that is too few to judge. It gave no value for 1 more. Its mean signed error is -2.0%, and its largest is 0.22 eV. Its differences between related molecules are 17% off, and 5 of the 5 that are clearly not zero have the right sign. The other methods' mean errors are PBE0-D3(BJ) 11.1% on 14, r²SCAN-D4 15.0% on 14, B2GP-PLYP-D3(BJ) 5.4% on 14, CCSD(T) 1.2% on 14.", "On 16 measured thresholds of dissociative ionisation (of halomethanes, three hydrides and three carbonyls), ωB97M-V is off by a mean of 0.25 eV (2.1%), which passes the limit of 3% that was set beforehand, as do its trends. It had no case like this one, so this counts as unchecked.", "Vertical affinities and the other thresholds have no check of their own."], "check_of_the_search": "120 of these molecules, of up to 25 atoms, were drawn at random and calculated again from other starts, with twice the search. Of 63 main-group ones, 59 kept their ionisation energies and adiabatic affinity within 0.05 eV (about 0.5% of an ionisation energy), and in 1 a value changed by over 0.2 eV or only one search found the ion. Of 57 with a transition metal, 54 kept their ionisation energies and adiabatic affinity within 0.05 eV (about 0.5% of an ionisation energy), and in none a value changed by over 0.2 eV or only one search found the ion.", "check_in_a_second_code": "Psi4 1.11 repeated ωB97M-V's single points for 56 small molecules drawn at random, from its own first guess and with no search for the electronic state. Of 99 adiabatic ionisation energies and affinities, 88 agree within 0.02 eV (about 0.2% of an ionisation energy, or 1% of an affinity), and 9 differ by over 0.1 eV. In 8 of those Psi4's total energies are the higher, as they would be if it stopped in a higher state. The median difference is 0.3 meV. ", "doubts": ["For 53 smaller compounds of Ti(IV), ωB97M-V's adiabatic affinities were a median 0.24 eV (14%) above CCSD(T)'s, its covalent bond energies 0.31 eV (8%) below, and its thresholds of attachment 0.37 eV (15%) below. The double hybrid's medians were within about 0.1 eV.", "Some of these results are doubtful; see the notes after them."], "ionisation": {"vertical_ionisation_energy": {"eV": {"ωB97M-V": 7.05, "PBE0-D3(BJ)": 6.74, "r²SCAN-D4": 6.57, "B2GP-PLYP-D3(BJ)": 6.94}, "agreement": "They agree on its sign, and span 0.48 eV (7% of ωB97M-V's).", "of_which_eV": {"spin–orbit": 0.0}}, "adiabatic_ionisation_energy": {"eV": {"ωB97M-V": 6.55, "PBE0-D3(BJ)": 6.38, "r²SCAN-D4": 6.3, "B2GP-PLYP-D3(BJ)": 6.47}, "agreement": "They agree on its sign, and span 0.25 eV (4% of ωB97M-V's).", "of_which_eV": {"zero-point": 0.02, "spin–orbit": 0.0}}, "the_ion's_relaxation_from_the_neutral's_structure_in_ωB97M-V_eV": -0.52, "the_orbital_that_is_emptied_in_ωB97M-V": {"percent_on": {"N 2p": 68, "H 1s": 15, "C 2p": 10, "Ti 3d": 6}, "rms_radius_Å": 2.1, "without_that_electron_it_is_a": "doublet"}}, "attachment": {"adiabatic_electron_affinity": {"eV": {"ωB97M-V": 0.77, "PBE0-D3(BJ)": 0.61, "r²SCAN-D4": 0.41, "B2GP-PLYP-D3(BJ)": 0.28}, "agreement": "They agree on its sign, and span 0.49 eV (64% of ωB97M-V's).", "of_which_eV": {"zero-point": 0.18, "spin–orbit": 0.0}}, "anion's_vertical_detachment_energy": {"eV": {"ωB97M-V": 1.19, "PBE0-D3(BJ)": 0.97, "r²SCAN-D4": 0.71, "B2GP-PLYP-D3(BJ)": 0.64}, "agreement": "They agree on its sign, and span 0.55 eV (46% of ωB97M-V's).", "of_which_eV": {"spin–orbit": 0.0}}, "the_extra_electron's_orbital_in_the_relaxed_anion_in_ωB97M-V": {"percent_on": {"Ti 3d": 89, "C 2p": 6}, "rms_radius_Å": 1.3, "without_that_electron_it_is_a": "singlet"}, "notes": ["At the neutral's structure, TiCp(NMe2)3⁻ isn't bound in these calculations, so no vertical affinity is given."]}, "breaking": {"a_threshold_is": "The least energy that an electron has to bring, for two parts at rest in their lowest forms. An ion can appear later than that, since no barrier or rate of breaking is calculated, and attachment happens only at the molecule's resonances, which aren't calculated either. A negative threshold means that the step gives out energy. To break a bond into neutrals or an ion pair, an electron usually has to excite the molecule first, which can take several eV more than the energy given. Only the breaks that are listed were calculated, and another, such as one within a ligand or the loss of H2 or HX, may need less.", "breaks": [{"parts": [{"species": "Ti(NMe2)3", "name": "tris(dimethylamido)titanium", "spins": {"Ti(NMe2)3": "doublet", "Ti(NMe2)3⁺": "singlet", "Ti(NMe2)3⁻": "triplet"}, "in_ωB97M-V_eV": {"adiabatic ionisation energy": 5.76, "adiabatic electron affinity": 0.04}}, {"species": "Cp", "name": "cyclopentadienyl radical", "spins": {"Cp": "doublet", "Cp⁺": "triplet", "Cp⁻": "singlet"}, "in_ωB97M-V_eV": {"adiabatic ionisation energy": 8.32, "adiabatic electron affinity": 1.78}}], "thresholds": [{"bond dissociation energy at 0 K": "TiCp(NMe2)3 → Ti(NMe2)3 + Cp", "eV": {"ωB97M-V": 3.27, "PBE0-D3(BJ)": 3.27, "r²SCAN-D4": 3.36, "B2GP-PLYP-D3(BJ)": 3.76}, "agreement": "They agree on its sign, and span 0.49 eV (15% of ωB97M-V's).", "of_which_eV": {"zero-point": -0.24, "spin–orbit": 0.0}}, {"dissociative ionisation": "e⁻ + TiCp(NMe2)3 → Ti(NMe2)3⁺ + Cp + 2 e⁻", "eV": {"ωB97M-V": 9.03, "PBE0-D3(BJ)": 8.87, "r²SCAN-D4": 8.76, "B2GP-PLYP-D3(BJ)": 9.05}, "agreement": "They agree on its sign, and span 0.29 eV (3% of ωB97M-V's).", "of_which_eV": {"zero-point": -0.16, "spin–orbit": 0.0}, "dissociation_energy_of_TiCp(NMe2)3⁺_into_these_in_ωB97M-V_eV": 2.47}, {"dissociative ionisation": "e⁻ + TiCp(NMe2)3 → Ti(NMe2)3 + Cp⁺ + 2 e⁻", "eV": {"ωB97M-V": 11.59, "PBE0-D3(BJ)": 11.51, "r²SCAN-D4": 11.56, "B2GP-PLYP-D3(BJ)": 11.94}, "agreement": "They agree on its sign, and span 0.43 eV (4% of ωB97M-V's).", "of_which_eV": {"zero-point": -0.16, "spin–orbit": 0.0}, "dissociation_energy_of_TiCp(NMe2)3⁺_into_these_in_ωB97M-V_eV": 5.04}, {"dissociative attachment": "e⁻ + TiCp(NMe2)3 → Ti(NMe2)3⁻ + Cp", "eV": {"ωB97M-V": 3.23, "PBE0-D3(BJ)": 3.19, "r²SCAN-D4": 3.35, "B2GP-PLYP-D3(BJ)": 3.79}, "agreement": "They agree on its sign, and span 0.60 eV (19% of ωB97M-V's).", "of_which_eV": {"zero-point": -0.37, "spin–orbit": 0.0}, "dissociation_energy_of_TiCp(NMe2)3⁻_into_these_in_ωB97M-V_eV": 4.01}, {"dissociative attachment": "e⁻ + TiCp(NMe2)3 → Ti(NMe2)3 + Cp⁻", "eV": {"ωB97M-V": 1.49, "PBE0-D3(BJ)": 1.53, "r²SCAN-D4": 1.67, "B2GP-PLYP-D3(BJ)": 1.92}, "agreement": "They agree on its sign, and span 0.43 eV (29% of ωB97M-V's).", "of_which_eV": {"zero-point": -0.24, "spin–orbit": 0.0}, "dissociation_energy_of_TiCp(NMe2)3⁻_into_these_in_ωB97M-V_eV": 2.26}, {"ion pair": "e⁻ + TiCp(NMe2)3 → Ti(NMe2)3⁺ + Cp⁻ + e⁻", "eV": {"ωB97M-V": 7.24, "PBE0-D3(BJ)": 7.14, "r²SCAN-D4": 7.07, "B2GP-PLYP-D3(BJ)": 7.22}, "agreement": "They agree on its sign, and span 0.17 eV (2% of ωB97M-V's).", "of_which_eV": {"zero-point": -0.16, "spin–orbit": 0.0}}]}, {"parts": [{"species": "TiCp(NMe2)2", "name": "(cyclopentadienyl)bis(dimethylamido)titanium", "spins": {"TiCp(NMe2)2": "doublet"}, "notes": ["Its ions weren't calculated here."]}, {"species": "NMe2", "name": "dimethylaminyl radical", "spins": {"NMe2": "doublet", "NMe2⁺": "singlet", "NMe2⁻": "singlet"}, "in_ωB97M-V_eV": {"adiabatic ionisation energy, to NMe2⁺ (rearranged)": 5.76, "adiabatic electron affinity": 0.47}, "notes": ["NMe2⁺ has 1 stretched or broken C–H bond (1.97 Å) and 1 new N–H contact at a bonding distance (1.02 Å).", "In the search's def2-SVP, the lowest form with the neutral's bonds is a triplet 3.2 eV higher, which may not be a minimum."]}], "thresholds": [{"bond dissociation energy at 0 K": "TiCp(NMe2)3 → TiCp(NMe2)2 + NMe2", "eV": {"ωB97M-V": 2.6, "PBE0-D3(BJ)": 2.62, "r²SCAN-D4": 2.76, "B2GP-PLYP-D3(BJ)": 3.08}, "agreement": "They agree on its sign, and span 0.48 eV (18% of ωB97M-V's).", "of_which_eV": {"zero-point": -0.16, "spin–orbit": 0.0}}, {"dissociative ionisation": "e⁻ + TiCp(NMe2)3 → TiCp(NMe2)2 + NMe2⁺ (rearranged) + 2 e⁻", "eV": {"ωB97M-V": 8.36, "PBE0-D3(BJ)": 8.51, "r²SCAN-D4": 8.75, "B2GP-PLYP-D3(BJ)": 8.81}, "agreement": "They agree on its sign, and span 0.45 eV (5% of ωB97M-V's).", "of_which_eV": {"zero-point": -0.01, "spin–orbit": 0.0}, "dissociation_energy_of_TiCp(NMe2)3⁺_into_these_in_ωB97M-V_eV": 1.81}, {"dissociative attachment": "e⁻ + TiCp(NMe2)3 → TiCp(NMe2)2 + NMe2⁻", "eV": {"ωB97M-V": 2.14, "PBE0-D3(BJ)": 2.22, "r²SCAN-D4": 2.36, "B2GP-PLYP-D3(BJ)": 2.62}, "agreement": "They agree on its sign, and span 0.48 eV (22% of ωB97M-V's).", "of_which_eV": {"zero-point": -0.24, "spin–orbit": 0.0}, "dissociation_energy_of_TiCp(NMe2)3⁻_into_these_in_ωB97M-V_eV": 2.91}]}], "notes": ["Some or all of the channels that give an ion of TiCp(NMe2)2 are missing here, and they may need much less than those given."]}, "structures": [{"species": "TiCp(NMe2)3", "spin": "singlet", "in_ωB97X-D3(BJ)": {"parts": [{"part": "Ti", "count": 1, "Hirshfeld_charge_e": 0.44}, {"part": "Cp", "count": 1, "distances_Å": {"Ti–C": [2.385, 2.403, 2.406, 2.408, 2.414]}, "Hirshfeld_charge_e": -0.03}, {"part": "NMe2", "count": 2, "distances_Å": {"Ti–N": 1.905}, "Hirshfeld_charge_e": -0.12}, {"part": "NMe2", "count": 1, "distances_Å": {"Ti–N": 1.914}, "Hirshfeld_charge_e": -0.15}], "angles_degrees": {"Cp–Ti–N": [114, 117, 118], "N–Ti–N": [102, 103]}, "zero_point_energy_eV": 9.067, "atoms_Å": "Ti 0.000 0.000 0.000; C -2.041 -1.214 0.371; C -1.456 -0.995 1.649; C -1.443 0.394 1.887; C -2.009 1.039 0.756; C -2.399 0.042 -0.168; H -2.186 -2.176 -0.120; H -1.062 -1.761 2.316; H -1.039 0.894 2.766; H -2.116 2.116 0.629; H -2.848 0.212 -1.146; C -0.624 1.719 -2.293; N 0.027 0.510 -1.835; C 0.462 -0.311 -2.946; H -0.922 2.356 -1.447; H 0.055 2.321 -2.929; H -1.530 1.503 -2.896; H 0.934 -1.233 -2.583; H 1.190 0.229 -3.584; H -0.390 -0.599 -3.595; C 2.396 -1.497 -0.310; N 0.978 -1.642 -0.002; C 0.685 -3.023 0.313; H 2.630 -0.474 -0.632; H 2.694 -2.188 -1.124; H 3.027 -1.732 0.570; H 0.945 -3.688 -0.534; H -0.377 -3.176 0.536; H 1.270 -3.372 1.187; C 1.886 2.359 0.127; N 1.270 1.214 0.759; C 1.705 1.049 2.129; H 1.589 2.425 -0.927; H 2.993 2.288 0.162; H 1.610 3.310 0.627; H 1.369 1.878 2.786; H 2.811 1.009 2.191; H 1.324 0.105 2.550"}}, {"species": "TiCp(NMe2)3⁺", "spin": "doublet", "⟨S²⟩_in_ωB97M-V": 0.76, "starts_relaxed": {"by the learned potential": 36, "by DFT": 2}, "in_ωB97X-D3(BJ)": {"parts": [{"part": "Ti", "count": 1, "Hirshfeld_charge_e": 0.43, "Hirshfeld_spin": -0.05}, {"part": "Cp", "count": 1, "distances_Å": {"Ti–C": [2.322, 2.328, 2.35, 2.375, 2.377]}, "Hirshfeld_charge_e": 0.17, "Hirshfeld_spin": 0.07}, {"part": "NMe2", "count": 1, "distances_Å": {"Ti–N": 1.883}, "Hirshfeld_charge_e": 0.01, "Hirshfeld_spin": 0.07}, {"part": "NMe2", "count": 1, "distances_Å": {"Ti–N": 1.86}, "Hirshfeld_charge_e": 0.04, "Hirshfeld_spin": 0.03}, {"part": "NMe2", "count": 1, "distances_Å": {"Ti–N": 2.113}, "Hirshfeld_charge_e": 0.35, "Hirshfeld_spin": 0.89}], "angles_degrees": {"Cp–Ti–N": [108, 113, 120], "N–Ti–N": [102, 103, 109]}, "zero_point_energy_eV": 9.088, "atoms_Å": "Ti 0.000 0.000 0.000; C -2.001 -1.056 0.524; C -1.394 -0.750 1.770; C -1.306 0.655 1.875; C -1.881 1.222 0.702; C -2.318 0.168 -0.127; H -2.205 -2.052 0.131; H -1.038 -1.467 2.509; H -0.903 1.210 2.722; H -1.972 2.288 0.491; H -2.800 0.268 -1.099; C -0.480 1.782 -2.319; N 0.116 0.561 -1.793; C 0.607 -0.276 -2.886; H -0.871 2.421 -1.516; H 0.272 2.367 -2.879; H -1.311 1.556 -3.011; H 0.927 -1.259 -2.523; H 1.456 0.208 -3.402; H -0.191 -0.438 -3.631; C 2.248 -1.447 -0.317; N 0.882 -1.628 0.179; C 0.680 -2.968 0.698; H 2.400 -0.433 -0.726; H 2.479 -2.163 -1.125; H 2.983 -1.596 0.494; H 0.914 -3.719 -0.076; H -0.359 -3.119 1.013; H 1.340 -3.161 1.562; C 1.456 2.707 0.691; N 1.317 1.308 1.008; C 2.127 0.860 2.114; H 0.826 2.981 -0.162; H 2.511 2.930 0.448; H 1.187 3.324 1.567; H 1.981 1.515 2.990; H 3.196 0.923 1.837; H 1.881 -0.177 2.375"}}, {"species": "TiCp(NMe2)3⁻", "spin": "doublet", "⟨S²⟩_in_ωB97M-V": 0.75, "starts_relaxed": {"by the learned potential": 36, "by DFT": 3}, "in_ωB97X-D3(BJ)": {"parts": [{"part": "Ti", "count": 1, "Hirshfeld_charge_e": 0.38, "Hirshfeld_spin": 0.86}, {"part": "Cp", "count": 1, "distances_Å": {"Ti–C": [2.438, 2.439, 2.478, 2.479, 2.509]}, "Hirshfeld_charge_e": -0.33, "Hirshfeld_spin": 0.06}, {"part": "NMe2", "count": 2, "distances_Å": {"Ti–N": 2.008}, "Hirshfeld_charge_e": -0.35, "Hirshfeld_spin": 0.02}, {"part": "NMe2", "count": 1, "distances_Å": {"Ti–N": 1.99}, "Hirshfeld_charge_e": -0.34, "Hirshfeld_spin": 0.04}], "angles_degrees": {"Cp–Ti–N": [112, 125], "N–Ti–N": [98, 110]}, "zero_point_energy_eV": 8.885, "atoms_Å": "Ti 0.000 0.000 0.000; C -2.193 -0.991 0.391; C -1.666 -0.636 1.664; C -1.601 0.776 1.727; C -2.086 1.303 0.502; C -2.449 0.204 -0.321; H -2.341 -2.005 0.014; H -1.333 -1.327 2.441; H -1.197 1.357 2.557; H -2.139 2.358 0.230; H -2.814 0.267 -1.347; C -0.321 1.639 -2.533; N 0.068 0.379 -1.971; C -0.093 -0.681 -2.929; H -0.201 2.452 -1.798; H 0.290 1.914 -3.426; H -1.388 1.661 -2.872; H 0.222 -1.641 -2.490; H 0.511 -0.515 -3.852; H -1.152 -0.800 -3.275; C 2.445 -1.605 -0.566; N 1.118 -1.647 -0.007; C 0.810 -2.956 0.493; H 2.662 -0.594 -0.945; H 2.575 -2.321 -1.413; H 3.232 -1.863 0.182; H 0.860 -3.744 -0.298; H -0.204 -2.990 0.921; H 1.515 -3.290 1.294; C 1.150 2.621 1.009; N 1.286 1.194 0.977; C 1.982 0.719 2.142; H 0.618 2.986 0.116; H 2.136 3.142 1.036; H 0.582 2.991 1.901; H 1.452 0.966 3.098; H 3.002 1.160 2.237; H 2.092 -0.376 2.099"}}], "notes_on_the_results": {"doubts": ["The singlet of Ti(NMe2)3⁻ lies too close to its triplet to be sure of its spin."]}, "run_times": ["ωB97X-D3(BJ) relaxations of a neutral species, with its vibrations, and its single points in four functionals and with spin–orbit coupling, and its ions at that structure, its Hartree–Fock orbitals and its dipole in small fields, in PySCF, 2 runs (28 to 38 atoms): 2,725 to 6,456 s each on 16 vCPUs (AMD EPYC).", "search over the ions' shapes, conformers and spins, with the learned potential OrbMol-v2, 4 runs (9 to 38 atoms): 28 to 417 s each on 4 vCPUs (AMD EPYC, Intel Xeon).", "ωB97X-D3(BJ) relaxations of a cation, with its vibrations, and its single points in four functionals and with spin–orbit coupling, in PySCF, 2 runs (28 to 38 atoms): 1,935 to 7,328 s each on 16 vCPUs (AMD EPYC).", "ωB97X-D3(BJ) relaxations of an anion, with its vibrations, and its single points in four functionals and with spin–orbit coupling, in PySCF, 2 runs (28 to 38 atoms): 4,693 to 9,670 s each on 16 vCPUs (AMD EPYC).", "ωB97X-D3(BJ) relaxations of a neutral species, with its vibrations, and its single points in four functionals and with spin–orbit coupling, and its ions at that structure, its Hartree–Fock orbitals and its dipole in small fields, in PySCF, 2 runs (9 to 10 atoms): 333 to 519 s each on 4 vCPUs (AMD EPYC).", "ωB97X-D3(BJ) relaxations of a cation, with its vibrations, and its single points in four functionals and with spin–orbit coupling, in PySCF, 2 runs (9 to 10 atoms): 185 to 537 s each on 4 vCPUs (AMD EPYC, Intel Xeon).", "ωB97X-D3(BJ) relaxations of an anion, with its vibrations, and its single points in four functionals and with spin–orbit coupling, in PySCF, 2 runs (9 to 10 atoms): 236 to 441 s each on 4 vCPUs (AMD EPYC).", "ωB97X-D3(BJ) relaxations of a neutral species, with its vibrations, and its single points in four functionals and with spin–orbit coupling, in PySCF (29 atoms): 3,020 s on 16 vCPUs (AMD EPYC)."]}